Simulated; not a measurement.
{"formula": "Y4CO2N", "space_group": "I4/mmm", "property": "plasma frequency and Fermi velocity", "method": {"name": "r²SCAN", "program": "The DFT code and BoltzTraP2 26.3.1", "known_error": "In our tests on 28 metals, its plasma frequencies missed the measured ones by 13% in the median and were mostly too high, most of all in the magnets Fe and FeSn, at 1.7 and 2.6 times the measured."}, "notes": ["BoltzTraP2 interpolated the bands from 180 irreducible k-points. The sums over the Fermi surface are at 300 K, without spin–orbit coupling. The plasma frequency is Drude's, unscreened. All electrons are taken to have one mean free path λ, which isn't calculated. Correlations that make electrons heavier are left out."], "structure": {"cell": {"a": 4.91, "c": 9.736}, "sites": [["Y", "4c", 0, 0.5, 0], ["Y", "4e", 0, 0, 0.2512], ["C", "2a", 0, 0, 0], ["O", "4d", 0, 0.5, 0.25], ["N", "2b", 0, 0, 0.5]], "relaxed_in": "r²SCAN", "starting_structure": "a calculated one from the Alexandria database"}, "values": {"plasma_frequency_eV": 4.1, "rms_fermi_velocity_1e5_m_per_s": 7.35, "resistivity_times_mean_free_path_1e-16_ohm_m2": 21.5, "lowest_plasma_frequency_eV": 3.93, "highest_plasma_frequency_eV": 4.19, "resistivity_times_mean_free_path_along_best_axis_1e-16_ohm_m2": 20.3, "resistivity_times_mean_free_path_along_worst_axis_1e-16_ohm_m2": 24.4}, "ground_state": {"method": "r²SCAN", "program": "dft", "energy_above_hull_meV_per_atom": 28, "magnetic_order": "none"}, "notes_on_the_results": {"notes": ["The plasma frequency is 4.19 eV in the ab plane and 3.93 along c, with a root mean square of 4.10. On their own k-mesh, these sums have 0.17 states per eV and atom at the Fermi level.", "The resistivity times λ is 20.3 × 10⁻¹⁶ Ω m² in the ab plane and 24.4 along c, with a harmonic mean of 21.5."]}, "run_times": {"this_property": ["r²SCAN single point with band energies, 2 runs (8 atoms, 400 k-points): 11 s (bands at 66 k-points) and 16 s (bands at 180 k-points) on 4 vCPUs (Intel Xeon).", "r²SCAN single point with band energies (8 atoms, 400 k-points, bands at 320 k-points): 9 s on 16 vCPUs (AMD EPYC).", "BoltzTraP2, band interpolation and Boltzmann transport, 2 runs (8 atoms, 4 bands): 11 s (66 irreducible k-points) and 11 s (180 irreducible k-points) on 4 vCPUs (AMD EPYC).", "Together these used 5.7 vCPU-minutes."]}}